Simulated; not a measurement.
{"material": "monolayer Sb₂Te₃ on TaC(100)", "family": "contacts to monolayer semiconductors", "design": {"channel": "Sb2Te3", "contact": "TaC", "face": null}, "system": "monolayer Sb₂Te₃ on TaC(100)", "channel": "Sb₂Te₃", "contact": "TaC", "contact_structure": "rock salt", "contact_face": "(100)", "method": "One unstrained sheet on a slab of the contact, relaxed in r²SCAN+rVV10 by our DFT code, with 0.1 eV of Gaussian smearing, from a structure that the learned potential PET-MAD had chosen and relaxed. The Fermi level and the electrostatic potential are from r²SCAN+rVV10 single points in our DFT code. The work of separation is from r²SCAN+rVV10 single points on the whole and its two parts, in our DFT code. The free sheet's HSE06 band edges, from our DFT code, with corrections for spin–orbit coupling and the k-mesh from r²SCAN+rVV10 in VASP 6.6.1 (our patched build), are placed by the electrostatic potential at the sheet's innermost atoms. The values are the cells' weighted mean. The sheet can shift the work function even of this contact's underside, so that is taken from a single point on each bare slab, with the contact's atoms left in place, in r²SCAN+rVV10 in our DFT code. The change in the vacuum level is counted from that bare underside too, so it includes any change that the sheet makes by moving the contact's top atoms.", "check_against_measurements": {"summary": "Against published spectra of 18 monolayers on clean conductors (such as those of Bruix et al.), hole barriers were 0.20 eV off (root mean square, and 0.64 at worst), and the change from one channel to another 0.13 eV off, while three monolayer transistors' electron barriers (Xing et al. and Liu et al.) were 0.16 to 0.63 eV under the calculated ones. The change from one contact to another is much less sure: in those spectra it was 0.23 eV off, no better than predicting no change (0.20), and in devices, mostly of thicker flakes that were calculated as one sheet, it was 0.34 eV off against 0.42, a gain that rests on one laboratory's series, with only 5 of 14 large calculated changes measured at half their size or more. One more measured contact gave no result, as its relaxation didn't settle. A later comparison, with one spectrum each of MoSSe, WSSe, PtTe₂, phosphorene, arsenene and PbI₂ (such as that of Sakano et al.), was worse: their hole barriers were 0.38 eV off (0.73 for phosphorene), and a change of channel 0.41 eV, against 0.73 for predicting none. Beyond those, only the dichalcogenides of Mo and W, PtSe₂, InSe and GaSe were compared. The other properties, the metallic compounds and most of the other contacts weren't.", "properties": {"electron barrier": {"bar": "missed, with an error of 0.23 eV in a change of contact in spectra, against 0.20 for predicting no change, though it met the bar in devices and, over all the spectra, for a change of channel", "least_change_taken_as_resolved": "0.45 eV"}, "hole barrier": {"bar": "missed, with an error of 0.23 eV in a change of contact in spectra, against 0.20 for predicting no change, though it met the bar in devices and, over all the spectra, for a change of channel", "least_change_taken_as_resolved": "0.45 eV"}}, "failed": {"a barrier's change between two contacts, against spectra": "an error in a change of 0.23 eV, against a bar of 0.40 and 0.20 for predicting no change, though it beat that against devices"}}, "limits": "This is an ideal, clean and static contact to an undoped sheet, unlike a metal that is evaporated straight onto one. The free sheet's edges are moved rigidly, which leaves out the contact's screening of the gap and the mixing of their states. Barriers read from transistors can be far lower. Only pure Fe, Co and Ni have spin, and no charge density wave is looked for, though a contact's free top layer can relax into one. A thin slab's work function and the change in its vacuum level swing with its thickness, and the sheet can settle differently on each slab. Here the two slabs' changes are 0.11 eV apart (3.2% of the work function).", "caution": "Some of these results are doubtful; see the notes after them.", "definitions": "The electron barrier is the sheet's conduction edge less the Fermi level, and the hole barrier the Fermi level less its valence edge. The spacing is between the two facing planes of atoms. The work of separation parts the two without letting either relax.", "free_sheet": {"structure": "quintuple layer", "lattice_A": [4.263, 4.263], "ionisation_energy_eV": 5.16, "electron_affinity_eV": 4.426}, "values": {"electron_barrier_eV": -0.362, "hole_barrier_eV": 1.096, "work_function_of_slab_underside_eV": 3.538, "vacuum_level_change_on_adding_sheet_eV": 0.619, "rigid_work_of_separation_J_per_m2": 0.779, "spacing_between_outer_planes_A": 2.982}, "cells": [{"contact_thickness": "4 planes", "contact_strains": [-0.0053, -0.0428], "area_A2": 47.22, "weight": 0.5, "values": {"electron_barrier_eV": -0.377, "hole_barrier_eV": 1.111, "work_function_of_slab_underside_eV": 3.469, "vacuum_level_change_on_adding_sheet_eV": 0.676, "rigid_work_of_separation_J_per_m2": 0.754, "spacing_between_outer_planes_A": 3.009}, "largest_force_eV_per_A": 0.037, "structure_from_learned_potential": {"cell_A": [[4.263, 0.0, 0.0], [-2.132, 11.076, 0.0], [0.0, 0.0, 31.39]], "symbols": ["Sb", "Sb", "Te", "Te", "Te", "Sb", "Sb", "Te", "Te", "Te", "Sb", "Sb", "Te", "Te", "Te", "Ta", "Ta", "Ta", "Ta", "Ta", "C", "C", "C", "C", "C", "Ta", "Ta", "Ta", "Ta", "Ta", "C", "C", "C", "C", "C", "Ta", "Ta", "Ta", "Ta", "Ta", "C", "C", "C", "C", "C", "Ta", "Ta", "Ta", "Ta", "Ta", "C", "C", "C", "C", "C"], "positions_A": [[2.704, 1.944, 18.626], [2.655, 4.42, 22.68], [4.752, 3.196, 20.551], [2.614, 1.955, 24.39], [2.787, 4.435, 16.996], [4.782, 5.652, 18.734], [4.768, 8.134, 22.632], [6.982, 6.882, 20.679], [4.756, 5.638, 24.36], [4.668, 8.209, 16.864], [2.588, 9.37, 18.61], [2.638, 11.787, 22.688], [4.724, 10.577, 20.651], [2.696, 9.369, 24.364], [2.586, 11.719, 16.847], [2.13, 2.223, 13.712], [0.006, 0.01, 13.768], [2.133, 6.639, 13.715], [-0.008, 4.43, 13.722], [0.01, 8.853, 13.772], [2.146, 0.002, 13.94], [2.148, 8.862, 13.935], [2.115, 4.431, 13.895], [-0.007, 2.236, 13.925], [-0.003, 6.626, 13.923], [0.0, 2.215, 11.545], [2.132, 0.0, 11.545], [0.0, 6.646, 11.545], [2.132, 4.431, 11.545], [2.132, 8.861, 11.545], [0.0, 0.0, 11.65], [0.0, 8.861, 11.65], [0.0, 4.431, 11.65], [2.132, 2.215, 11.65], [2.132, 6.646, 11.65], [2.132, 2.215, 9.43], [0.0, 0.0, 9.43], [2.132, 6.646, 9.43], [0.0, 4.431, 9.43], [0.0, 8.861, 9.43], [2.132, 0.0, 9.304], [2.132, 8.861, 9.304], [2.132, 4.431, 9.304], [0.0, 2.215, 9.304], [0.0, 6.646, 9.304], [0.0, 2.215, 7.243], [2.132, 0.0, 7.243], [0.0, 6.646, 7.243], [2.132, 4.431, 7.243], [2.132, 8.861, 7.243], [0.0, 0.0, 7.0], [0.0, 8.861, 7.0], [0.0, 4.431, 7.0], [2.132, 2.215, 7.0], [2.132, 6.646, 7.0]]}, "structure_after_dft": {"cell_A": [[4.263, 0.0, 0.0], [-2.132, 11.076, 0.0], [0.0, 0.0, 31.39]], "symbols": ["Sb", "Sb", "Te", "Te", "Te", "Sb", "Sb", "Te", "Te", "Te", "Sb", "Sb", "Te", "Te", "Te", "Ta", "Ta", "Ta", "Ta", "Ta", "C", "C", "C", "C", "C", "Ta", "Ta", "Ta", "Ta", "Ta", "C", "C", "C", "C", "C", "Ta", "Ta", "Ta", "Ta", "Ta", "C", "C", "C", "C", "C", "Ta", "Ta", "Ta", "Ta", "Ta", "C", "C", "C", "C", "C"], "positions_A": [[3.1, 2.103, 18.6], [2.988, 4.549, 22.592], [5.105, 3.326, 20.541], [2.898, 2.094, 24.276], [3.237, 4.533, 16.849], [5.092, 5.78, 18.646], [5.146, 8.234, 22.548], [7.314, 7.002, 20.587], [5.126, 5.783, 24.26], [4.973, 8.28, 16.897], [2.912, 9.498, 18.628], [2.956, 11.917, 22.598], [5.028, 10.724, 20.582], [3.008, 9.481, 24.254], [2.904, 11.857, 16.848], [2.125, 2.218, 13.765], [0.01, 0.005, 13.801], [2.129, 6.643, 13.765], [-0.016, 4.43, 13.806], [0.013, 8.855, 13.805], [2.145, -0.003, 13.929], [2.148, 8.863, 13.927], [2.11, 4.429, 13.903], [-0.008, 2.221, 13.923], [-0.003, 6.641, 13.929], [0.0, 2.215, 11.572], [2.132, 0.0, 11.572], [0.0, 6.646, 11.572], [2.132, 4.431, 11.572], [2.132, 8.861, 11.572], [0.0, 0.0, 11.715], [0.0, 8.861, 11.715], [0.0, 4.431, 11.715], [2.132, 2.215, 11.715], [2.132, 6.646, 11.715], [2.132, 2.215, 9.498], [0.0, 0.0, 9.498], [2.132, 6.646, 9.498], [0.0, 4.431, 9.498], [0.0, 8.861, 9.498], [2.132, 0.0, 9.317], [2.132, 8.861, 9.317], [2.132, 4.431, 9.317], [0.0, 2.215, 9.317], [0.0, 6.646, 9.317], [0.0, 2.215, 7.274], [2.132, 0.0, 7.274], [0.0, 6.646, 7.274], [2.132, 4.431, 7.274], [2.132, 8.861, 7.274], [0.0, 0.0, 7.057], [0.0, 8.861, 7.057], [0.0, 4.431, 7.057], [2.132, 2.215, 7.057], [2.132, 6.646, 7.057]]}}, {"contact_thickness": "5 planes", "contact_strains": [-0.0053, -0.0428], "area_A2": 47.22, "weight": 0.5, "values": {"electron_barrier_eV": -0.347, "hole_barrier_eV": 1.081, "work_function_of_slab_underside_eV": 3.607, "vacuum_level_change_on_adding_sheet_eV": 0.562, "rigid_work_of_separation_J_per_m2": 0.805, "spacing_between_outer_planes_A": 2.954}, "largest_force_eV_per_A": 0.04, "structure_from_learned_potential": {"cell_A": [[4.263, 0.0, 0.0], [-2.132, 11.076, 0.0], [0.0, 0.0, 33.647]], "symbols": ["Sb", "Sb", "Te", "Te", "Te", "Sb", "Sb", "Te", "Te", "Te", "Sb", "Sb", "Te", "Te", "Te", "Ta", "Ta", "Ta", "Ta", "Ta", "C", "C", "C", "C", "C", "Ta", "Ta", "Ta", "Ta", "Ta", "C", "C", "C", "C", "C", "Ta", "Ta", "Ta", "Ta", "Ta", "C", "C", "C", "C", "C", "Ta", "Ta", "Ta", "Ta", "Ta", "C", "C", "C", "C", "C", "Ta", "Ta", "Ta", "Ta", "Ta", "C", "C", "C", "C", "C"], "positions_A": [[2.697, 1.941, 20.882], [2.648, 4.418, 24.937], [4.747, 3.194, 22.806], [2.61, 1.953, 26.647], [2.777, 4.433, 19.256], [4.776, 5.651, 20.991], [4.763, 8.132, 24.889], [6.975, 6.881, 22.935], [4.75, 5.635, 26.616], [4.665, 8.206, 19.125], [2.583, 9.368, 20.87], [2.634, 11.786, 24.944], [4.718, 10.575, 22.907], [2.689, 9.367, 26.62], [2.582, 11.717, 19.106], [2.13, 2.222, 15.961], [0.006, 0.01, 16.024], [2.132, 6.639, 15.965], [-0.008, 4.429, 15.975], [0.011, 8.853, 16.027], [2.147, 0.003, 16.196], [2.149, 8.86, 16.192], [2.115, 4.43, 16.152], [-0.007, 2.236, 16.183], [-0.003, 6.625, 16.181], [0.0, 2.215, 13.823], [2.132, 0.0, 13.823], [0.0, 6.646, 13.823], [2.132, 4.431, 13.823], [2.132, 8.861, 13.823], [0.0, 0.0, 13.876], [0.0, 8.861, 13.876], [0.0, 4.431, 13.876], [2.132, 2.215, 13.876], [2.132, 6.646, 13.876], [2.132, 2.215, 11.597], [0.0, 0.0, 11.597], [2.132, 6.646, 11.597], [0.0, 4.431, 11.597], [0.0, 8.861, 11.597], [2.132, 0.0, 11.61], [2.132, 8.861, 11.61], [2.132, 4.431, 11.61], [0.0, 2.215, 11.61], [0.0, 6.646, 11.61], [0.0, 2.215, 9.412], [2.132, 0.0, 9.412], [0.0, 6.646, 9.412], [2.132, 4.431, 9.412], [2.132, 8.861, 9.412], [0.0, 0.0, 9.325], [0.0, 8.861, 9.325], [0.0, 4.431, 9.325], [2.132, 2.215, 9.325], [2.132, 6.646, 9.325], [2.132, 2.215, 7.248], [0.0, 0.0, 7.248], [2.132, 6.646, 7.248], [0.0, 4.431, 7.248], [0.0, 8.861, 7.248], [2.132, 0.0, 7.0], [2.132, 8.861, 7.0], [2.132, 4.431, 7.0], [0.0, 2.215, 7.0], [0.0, 6.646, 7.0]]}, "structure_after_dft": {"cell_A": [[4.263, 0.0, 0.0], [-2.132, 11.076, 0.0], [0.0, 0.0, 33.647]], "symbols": ["Sb", "Sb", "Te", "Te", "Te", "Sb", "Sb", "Te", "Te", "Te", "Sb", "Sb", "Te", "Te", "Te", "Ta", "Ta", "Ta", "Ta", "Ta", "C", "C", "C", "C", "C", "Ta", "Ta", "Ta", "Ta", "Ta", "C", "C", "C", "C", "C", "Ta", "Ta", "Ta", "Ta", "Ta", "C", "C", "C", "C", "C", "Ta", "Ta", "Ta", "Ta", "Ta", "C", "C", "C", "C", "C", "Ta", "Ta", "Ta", "Ta", "Ta", "C", "C", "C", "C", "C"], "positions_A": [[3.037, 2.071, 20.817], [2.914, 4.505, 24.841], [5.019, 3.285, 22.75], [2.81, 2.046, 26.516], [3.196, 4.498, 19.079], [5.029, 5.741, 20.892], [5.084, 8.195, 24.76], [7.237, 6.956, 22.835], [5.039, 5.733, 26.49], [4.883, 8.252, 19.132], [2.813, 9.456, 20.856], [2.873, 11.863, 24.842], [4.94, 10.685, 22.822], [2.926, 9.438, 26.48], [2.828, 11.795, 19.076], [2.126, 2.218, 16.038], [0.014, 0.008, 16.087], [2.13, 6.643, 16.039], [-0.019, 4.431, 16.086], [0.018, 8.85, 16.088], [2.15, 0.001, 16.222], [2.152, 8.862, 16.226], [2.108, 4.428, 16.2], [-0.007, 2.224, 16.216], [-0.002, 6.638, 16.218], [0.0, 2.215, 13.932], [2.132, 0.0, 13.932], [0.0, 6.646, 13.932], [2.132, 4.431, 13.932], [2.132, 8.861, 13.932], [0.0, 0.0, 13.905], [0.0, 8.861, 13.905], [0.0, 4.431, 13.905], [2.132, 2.215, 13.905], [2.132, 6.646, 13.905], [2.132, 2.215, 11.657], [0.0, 0.0, 11.657], [2.132, 6.646, 11.657], [0.0, 4.431, 11.657], [0.0, 8.861, 11.657], [2.132, 0.0, 11.663], [2.132, 8.861, 11.663], [2.132, 4.431, 11.663], [0.0, 2.215, 11.663], [0.0, 6.646, 11.663], [0.0, 2.215, 9.411], [2.132, 0.0, 9.411], [0.0, 6.646, 9.411], [2.132, 4.431, 9.411], [2.132, 8.861, 9.411], [0.0, 0.0, 9.412], [0.0, 8.861, 9.412], [0.0, 4.431, 9.412], [2.132, 2.215, 9.412], [2.132, 6.646, 9.412], [2.132, 2.215, 7.291], [0.0, 0.0, 7.291], [2.132, 6.646, 7.291], [0.0, 4.431, 7.291], [0.0, 8.861, 7.291], [2.132, 0.0, 7.058], [2.132, 8.861, 7.058], [2.132, 4.431, 7.058], [0.0, 2.215, 7.058], [0.0, 6.646, 7.058]]}}], "notes_on_the_results": {"notes": ["in the slab's own method the sheet's conduction edge lies at −0.13 eV from the Fermi level, so with 0.1 eV of smearing electrons enter that band and hold the Fermi level there; the electron barrier uses HSE06's edge with its spin–orbit shift, which lies at −0.23 eV from that one", "a negative electron barrier means that there is none, and its size is overstated, by up to 0.23 eV, since in the slab's own method, which has no spin–orbit coupling, that band begins to fill so much later", "some of the sheet's atoms lie about a bond's length from the contact's, so mixed states may lie in its gap"]}, "run_times": ["starting structure from the learned potential PET-MAD, 2 runs (55 to 65 atoms): 42 to 51 s each on 16 vCPUs (AMD EPYC).", "r²SCAN+rVV10 relaxation in our DFT code, 2 runs (55 to 65 atoms): 500 to 767 s each on 16 vCPUs (AMD EPYC, Intel Xeon).", "r²SCAN+rVV10 single point in our DFT code, 2 runs (55 to 65 atoms): 102 to 436 s each on 16 vCPUs (AMD EPYC, Intel Xeon).", "r²SCAN+rVV10 single points on the whole and its two parts in our DFT code, 2 runs (55 to 65 atoms): 176 to 192 s each on 16 vCPUs (AMD EPYC, Intel Xeon).", "single point in r²SCAN+rVV10, in our DFT code, 2 runs (40 to 50 atoms): 393 to 421 s each on 8 vCPUs (Intel Xeon)."]}